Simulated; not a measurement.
{"formula": "Ta", "space_group": "Im-3m", "property": "relaxed structure and ground state", "method": {"name": "r²SCAN0", "program": "dft", "in_general": "The crystal is relaxed with density functional theory in a plane-wave PAW code, using r²SCAN0, a hybrid of r²SCAN with a quarter of exact exchange, with spin. DFT starts from a learned potential's guess (PET-MAD or PET-OMat) where that lies near the starting structure, and from the starting structure too where the guess goes far. A few collinear magnetic orders are tried wherever a moment survives, and the relaxation keeps the starting symmetry unless such an order lowers it. All this is at 0 K, for perfectly ordered crystals, without zero-point energy, spin–orbit coupling, a Hubbard U or long-range dispersion forces. Here r²SCAN relaxes each crystal first and searches its magnetic orders. r²SCAN0 then relaxes it again on a coarser k-mesh, and its energy is corrected to the usual mesh by the change that r²SCAN shows between the two. In HSE06, where we tested it, that leaves an error of about 2 meV per atom in an insulator, and up to 20 in a metal. Where both functionals give a crystal no moments and a gap of over 0.15 eV, and r²SCAN shows that the coarser mesh displaces its structure, that is corrected in the same way."}, "notes": ["r²SCAN0 began from r²SCAN's result, and ran on a coarser k-mesh. Its energy is corrected to the usual mesh by the change that r²SCAN shows between the two, which in a metal leaves it uncertain by 5 to 20 meV per atom."], "structure": {"cell": {"a": 3.303}, "sites": [["Ta", "2a", 0, 0, 0]], "relaxed_in": "r²SCAN0", "starting_structure": "a measured one from the Crystallography Open Database", "before_relaxation": {"space_group": "Im-3m", "cell": {"a": 3.303}, "sites": [["Ta", "2a", 0, 0, 0]]}}, "values": {"volume_Å3_per_atom": 18.02, "density_g_per_cm3": 16.67, "formation_energy_eV_per_atom": -0.001, "band_gap_eV": 0.0, "magnetic_order": "ferromagnetic", "net_spin_moment_μB_per_formula_unit": 0.11, "largest_atomic_spin_moment_μB": 0.06}, "measured": ["Measured at an unlisted temperature: a = 3.303 Å (Mueller, Scripta Metallurgica, 1977; COD 1541266). The relaxed volume is the same."], "notes_on_the_results": {"notes": ["Relaxed Ta: space group Im-3m, 1 atom in the primitive cell, 18.02 Å³ per atom, 16.67 g/cm³", "Neighbours: Ta has 14 Ta (8 at 2.86 and 6 at 3.30 Å).", "Formation energy: −0.001 eV per atom, from bcc Ta (space group Im-3m).", "Magnetism: ferromagnetic, with a net moment of 0.11 μB per formula unit (μ₀M = 0.073 T). The moments within atomic spheres, whose radii are about 0.4 of each atom's shortest bond and so grow with it, are Ta 0.06 μB. r²SCAN gives smaller moments or none. These came from a start with parallel high spins in r²SCAN0, which ended 2 meV per atom below its run from r²SCAN's state, before any atom moved. Opposed spins of that size weren't tried, so they may lie lower.", "r²SCAN had relaxed the crystal to 18.05 Å³ per atom.", "Band gap (r²SCAN0): none, so it is a metal."]}, "run_times": {"this_calculation": ["r²SCAN single point, 13 runs: from 1 s (1 atom, 15×15×15 k-mesh, light settings) to 10 s (1 atom, 23×23×23 k-mesh, spin-polarised) on 4 vCPUs (Intel Xeon), summing to 48 s.", "r²SCAN relaxation, 2 runs (1 atom, 4 steps): 5 s (17×17×17 k-mesh) and 7 s (23×23×23 k-mesh) on 4 vCPUs (Intel Xeon).", "r²SCAN0 single point, 3 runs (1 atom, 14×14×14 k-mesh): from 44 s to 1.9 min (spin-polarised) on 16 vCPUs, summing to 3.5 min.", "r²SCAN0 relaxation, 2 runs (1 atom, 14×14×14 k-mesh): 59 s (2 steps) and 5.0 min (spin-polarised, 4 steps) on 16 vCPUs.", "Together these used 2.6 vCPU-hours."]}}